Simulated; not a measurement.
{"formula": "Ba2CoF6", "space_group": "I4/mmm", "property": "refractive index and optical absorption", "method": {"name": "r²SCAN+U by independent particles, moved to HSE06's gap, without excitons, local fields, phonons or spin–orbit coupling", "program": "dft", "known_error": "We have no test on magnets, and in our tests on 54 other crystals with direct gaps over 1.2 eV, it missed the refractive index measured below the gap by 3% on average."}, "notes": ["In a magnet one shift for all transitions is crude, and those within an ion's own shell, which colour many such crystals, are missing.", "The onsets share the error of HSE06's gap. In our tests on 44 magnetic insulators of 3d metals, HSE06 missed the measured gap, mostly an edge of absorption, by 0.7 eV on average, and was usually too wide.", "The remaining notes are on the crystal's structure and ground state.", "In our tests on five chlorides and bromides, the gap in r²SCAN with a U was up to 1.5 eV too narrow. We have tested no fluoride, whose gap may be several eV too narrow.", "r²SCAN+U can choose the wrong magnetic order, or give one to a crystal that really has none."], "caution": "Some of these results are doubtful; see the notes after them.", "values": {"refractive_index_at_long_wavelengths": 1.58, "electronic_permittivity": 2.49, "refractive_index_at_589_nm": 1.59, "birefringence_at_long_wavelengths": 0.004, "birefringence_at_589_nm": 0.005, "abbe_number": 80, "onset_of_direct_absorption_at_1_per_μm_eV": 6.93, "onset_above_band_gap_eV": 1.92, "onset_of_direct_absorption_at_10_per_μm_eV": 7.0, "direct_absorption_at_589_nm_per_μm": 0, "efficiency_of_an_ideal_solar_cell_0.5_μm_thick_by_direct_absorption_percent": 0.0}, "structure": {"cell": {"a": 4.116, "c": 16.069}, "sites": [["Ba", "4e", 0, 0, 0.3491], ["Co", "2a", 0, 0, 0], ["F", "4c", 0, 0.5, 0], ["F", "4d", 0, 0.5, 0.25], ["F", "4e", 0, 0, 0.1221]], "relaxed_in": "r²SCAN+U (U = 2.3 eV on Co)", "starting_structure": "a calculated one from the Materials Project"}, "ground_state": {"method": "r²SCAN+U", "program": "dft", "energy_above_hull_meV_per_atom": 7, "magnetic_order": "antiferromagnetic"}, "notes_on_the_results": {"notes": ["Every transition is moved up by 1.20 eV, which makes the least direct gap 5.04 eV, as in HSE06. The band gap in HSE06 is 5.01 eV, and without phonons nothing is absorbed between the two.", "The transition across r²SCAN+U's least direct gap is forbidden or nearly so: its Kane energy 2|p|²/m is under 0.01 eV. No transition at that point up to 3.0 eV higher has a mean Kane energy of 1 eV.", "Direct absorption that is under 1 per μm, but can still matter in a thick piece, begins at the least direct gap of 5.04 eV.", "Some polarisation reaches 1 per μm at 6.35 eV, but from 6.65 to 6.91 eV none does, and only at 7.23 eV do they all. By axis, it is first reached at 6.40 eV across c and 7.23 eV along c.", "Up to 12 eV, the mean ε₂, smoothed, has peaks of 0.44 at 7.1 eV, 0.62 at 7.7 eV, 0.91 at 9.6 eV and 3.8 at 11.3 eV.", "A weaker band lies below the main absorption, and the onset at 1 per μm may be either's.", "The remaining notes are on the crystal's structure and ground state.", "Another structure of this formula, one built by analogy with a form of Ba₂CuF₆, in space group Cmce, lies 5 meV per atom below the crystal."]}, "run_times": {"this_property": ["HSE06 single point (18 atoms, 24 k-points, spin-polarised): 4.5 min on 16 vCPUs (AMD EPYC).", "r²SCAN+U single point with independent-particle optics, 2 runs (18 atoms, 160 k-points, spin-polarised): 37 s (1 k-point for the optics, 63 empty bands) and 12 min (88 empty bands) on 16 vCPUs (AMD EPYC).", "Together these used 4.4 vCPU-hours."]}}